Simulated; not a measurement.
{"formula": "Rb7Au5O2", "space_group": "Immm", "property": "band gap", "method": {"name": "HSE06, without phonons or spin–orbit coupling, but for the values that name the coupling", "program": "dft", "known_error": "In our tests on 150 semiconductors to which it gave 1 to 4 eV, HSE06 missed the measured gap by 0.3 eV on average, and was up to about 1 eV too narrow in ionic ones."}, "notes": ["The change that spin–orbit coupling makes to the gap is from HSE06 made self-consistent with it.", "In our tests on 16 gaps under 4 eV, HSE06 with the coupling was 0.2 eV narrower than measured on average, and it can be 1 eV narrower in an ionic crystal.", "Coordinates of k are in the reciprocal axes of the conventional cell."], "values": {"band_gap_eV": 1.6, "gap_type": "indirect", "valence_top_at": "zone-boundary point k = (0, 0.5, 0.5)", "conduction_bottom_at": "zone-boundary point k = (0, 0, 1)", "least_direct_gap_eV": 1.66, "least_direct_gap_at": "zone-boundary point k = (0, 0, 1)", "band_gap_with_spin_orbit_eV": 1.49, "least_direct_gap_with_spin_orbit_eV": 1.55}, "structure": {"cell": {"a": 5.681, "b": 9.345, "c": 16.535}, "sites": [["Rb", "2a", 0, 0, 0], ["Rb", "4h", 0, 0.2108, 0.5], ["Rb", "8l", 0, 0.278, 0.1669], ["Au", "2d", 0.5, 0, 0.5], ["Au", "4i", 0, 0, 0.3079], ["Au", "4j", 0.5, 0, 0.1523], ["O", "4g", 0, 0.2849, 0]], "relaxed_in": "r²SCAN", "starting_structure": "a measured one from the Crystallography Open Database"}, "ground_state": {"method": "r²SCAN", "program": "dft", "energy_above_hull_meV_per_atom": 4, "band_gap_eV": 0.83, "band_gap_with_spin_orbit_eV": 0.71, "magnetic_order": "none"}, "run_times": {"this_property": ["HSE06 single point with band energies, 2 runs (14 atoms): 18 s (9 k-points, bands at 2 k-points) and 35 s (45 k-points, bands at 7 k-points) on 16 vCPUs (AMD EPYC).", "HSE06+SOC single point with band energies (14 atoms, 9 k-points, bands at 2 k-points): 66 s on 32 vCPUs (AMD EPYC).", "Together these used 49 vCPU-minutes."]}}